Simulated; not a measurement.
{"formula": "SrCaBi", "space_group": "P4/nmm", "property": "orbital make-up of the electronic states", "method": {"name": "r²SCAN+rVV10, with Löwdin's projections of the states", "program": "our DFT code", "known_error": "In our tests on 61 crystals, our DFT code and VASP agreed within 0.05 eV on a centre and 1 point on a share nine times in ten, but another choice of orbitals often changes a share by 10 to 60% of itself, and typically moves a centre by 0.1 eV, or by 0.3 for an early metal's d and 0.7 for a metal's p."}, "notes": ["Our DFT code projects the states on free atoms' orbitals, made orthogonal by Löwdin's method, and our own script averages over energy, so counts and shares are approximate.", "A shell's centre is the mean energy of the middle 80% of its filled states, over all its element's atoms, and its marks are the means around their 10% and 90% points. Its count includes its share of the bonds, so a formally empty shell has one too.", "Energies are from the Fermi level, and states are counted down to −17 eV. A shell may have gaps between its marks, so its centre is a mean and needn't be a level. Weight in a distant band can pull a mark far out, and the centre too.", "Densities of states are of both spins, and are converged to about 5%, except beside narrow peaks and in dips. Those at the Fermi level are averaged over about 0.1 eV, so beside a steep edge they take in its tail.", "The rest of the states lies in shells that aren't named, such as most elements' outer s, or in no orbital, as between the atoms. Most metals' empty p shells aren't projected on, so their neighbours' counts and shares take in part of that weight.", "The empty d shells of Sr and Ca are projected on for the shares, and not for the counts.", "The d shells of Sr and Ca are wide enough to take in part of the neighbours' states, so their weight at the Fermi level can be too high.", "These states are calculated without spin–orbit coupling, which would split Bi 6p."], "caution": "The crystal's structure or ground state is in some doubt; see the notes after the results.", "values": {"filled_shells": {"Bi 6s": {"electrons_per_atom": 1.8, "centre_eV": -11.07, "lower_mark_eV": -11.2, "upper_mark_eV": -10.3}, "Bi 6p": {"electrons_per_atom": 4.9, "centre_eV": -2.57, "lower_mark_eV": -3.6, "upper_mark_eV": -1.7}}, "states_at_the_fermi_level_per_eV_per_atom": 0.12, "mean_states_per_eV_per_atom_in_ranges_from_the_fermi_level": {"−1.5 to 0 eV": 0.22, "−0.3 to 0 eV": 0.13, "0 to 0.3 eV": 0.17, "0 to 1.5 eV": 0.83}, "shares_at_the_fermi_level_percent": {"Sr 4d": 44, "Ca 3d": 21, "Bi 6p": 14, "Bi 6s": 2, "the rest": 19}, "states_at_the_fermi_level_per_eV_per_atom_of_its_element": {"Sr 4d": 0.16, "Ca 3d": 0.078, "Bi 6s": 0.009, "Bi 6p": 0.052}}, "structure": {"origin_choice": 2, "cell": {"a": 4.879, "c": 8.927}, "sites": [["Sr", "2c", 0.25, 0.25, 0.3514], ["Ca", "2a", 0.75, 0.25, 0], ["Bi", "2c", 0.25, 0.25, 0.7398]], "relaxed_in": "r²SCAN+rVV10", "starting_structure": "a calculated one from the Alexandria database"}, "ground_state": {"method": "r²SCAN+rVV10", "program": "our DFT code", "energy_above_hull_meV_per_atom": 66, "magnetic_order": "ferromagnetic", "kind_of_order_is_decided_in_this_method": false}, "notes_on_the_results": {"notes": ["Within 1.5 eV of the Fermi level the density of states, per eV and atom and averaged over about 0.1 eV, is highest (1.48) at +0.65 eV. It stays above half of that from +0.43 to +1.03 eV. Within 1.5 eV of the Fermi level it is lowest (0.011) at −1.35 eV.", "The remaining notes are on the crystal's structure and ground state.", "The crystal lies 66 meV per atom above another structure of this formula, one from our own calculations in space group I4/mmm.", "The magnetic order is undecided, since the lowest states are too close to rank with confidence. DFT often gives a metal weak moments that the real one lacks, so this one's may not be real."]}, "run_times": {"this_property": ["Our DFT code, r²SCAN+rVV10 single point with density of states, 2 runs (6 atoms, 196 k-points, 1,568-point k-mesh for the density of states, spin-polarised): 21 to 27 s each on 16 vCPUs (AMD EPYC).", "Of these, the runs added for the analysis of the shells (methods run: r²SCAN+rVV10) used 5.6 vCPU-minutes.", "Of these, the runs added for the analysis of the Fermi level (methods run: r²SCAN+rVV10) used 7.2 vCPU-minutes.", "A calculation may also rest on runs that weren't added for it."]}}